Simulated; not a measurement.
{"formula": "SrGa2Al2", "space_group": "P4/nmm", "property": "orbital make-up of the electronic states", "method": {"name": "r²SCAN, with Löwdin's projections of the states", "program": "our DFT code", "known_error": "In our tests on 61 crystals, our DFT code and VASP agreed within 0.05 eV on a centre and 1 point on a share nine times in ten, but another choice of orbitals often changes a share by 10 to 60% of itself, and typically moves a centre by 0.1 eV, or by 0.3 for an early metal's d and 0.7 for a metal's p."}, "notes": ["Our DFT code projects the states on free atoms' orbitals, made orthogonal by Löwdin's method, and our own script averages over energy, so counts and shares are approximate.", "A shell's centre is the mean energy of the middle 80% of its filled states, over all its element's atoms, and its marks are the means around their 10% and 90% points. Its count includes its share of the bonds, so a formally empty shell has one too.", "Energies are from the Fermi level, and states are counted down to −17 eV. A shell may have gaps between its marks, so its centre is a mean and needn't be a level. Weight in a distant band can pull a mark far out, and the centre too.", "Densities of states are of both spins, and are converged to about 5%, except beside narrow peaks and in dips. Those at the Fermi level are averaged over about 0.1 eV, so beside a steep edge they take in its tail.", "The rest of the states lies in shells that aren't named, such as most elements' outer s, or in no orbital, as between the atoms. Most metals' empty p shells aren't projected on, so their neighbours' counts and shares take in part of that weight.", "The empty d shell of Sr is projected on for the shares, and not for the counts.", "The d shell of Sr is wide enough to take in part of the neighbours' states, so its weight at the Fermi level can be too high."], "caution": "The crystal's structure or ground state is in some doubt; see the notes after the results.", "structure": {"origin_choice": 2, "cell": {"a": 4.419, "c": 10.866}, "sites": [["Sr", "2c", 0.25, 0.25, 0.2456], ["Ga", "2a", 0.75, 0.25, 0], ["Ga", "2c", 0.25, 0.25, 0.6351], ["Al", "2b", 0.75, 0.25, 0.5], ["Al", "2c", 0.25, 0.25, 0.8704]], "relaxed_in": "r²SCAN", "starting_structure": "a calculated one from the Alexandria database"}, "values": {"filled_shells": {"Ga 4s": {"electrons_per_atom": 1.1, "centre_eV": -6.8, "lower_mark_eV": -9.6, "upper_mark_eV": -2.4}, "Ga 4p": {"electrons_per_atom": 2.5, "centre_eV": -3.13, "lower_mark_eV": -7.0, "upper_mark_eV": -0.9}, "Al 3p": {"electrons_per_atom": 2.2, "centre_eV": -3.64, "lower_mark_eV": -8.2, "upper_mark_eV": -1.0}}, "states_at_the_fermi_level_per_eV_per_atom": 0.19, "mean_states_per_eV_per_atom_in_ranges_from_the_fermi_level": {"−1.5 to 0 eV": 0.3, "−0.3 to 0 eV": 0.16, "0 to 0.3 eV": 0.23, "0 to 1.5 eV": 0.35}, "shares_at_the_fermi_level_percent": {"Ga 4p": 35, "Al 3p": 27, "Sr 4d": 16, "Ga 4s": 6, "the rest": 16}, "states_at_the_fermi_level_per_eV_per_atom_of_its_element": {"Sr 4d": 0.15, "Ga 4s": 0.028, "Ga 4p": 0.16, "Al 3p": 0.13}}, "ground_state": {"method": "r²SCAN", "program": "our DFT code", "energy_above_hull_meV_per_atom": 27, "magnetic_order": "none"}, "notes_on_the_results": {"notes": ["Within 1.5 eV of the Fermi level the density of states, per eV and atom and averaged over about 0.1 eV, is highest (0.50) at +1.15 eV. Within 1.5 eV of the Fermi level it is lowest (0.14) at −0.10 eV.", "The remaining notes are on the crystal's structure and ground state.", "The crystal lies 27 meV per atom above another structure of this formula, one from the Materials Project in space group I4/mmm."]}, "run_times": {"this_property": ["Our DFT code, r²SCAN single point with density of states, 2 runs (10 atoms, 256 k-points, 1,350-point k-mesh for the density of states): 9 to 24 s each on 16 vCPUs.", "Of these, the runs added for the analysis of the shells (methods run: r²SCAN) used 6.4 vCPU-minutes.", "Of these, the runs added for the analysis of the Fermi level (methods run: r²SCAN) used 2.4 vCPU-minutes.", "A calculation may also rest on runs that weren't added for it."]}}